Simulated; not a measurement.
{"property": "XPS core-level shifts at a defect", "host": "germanium", "formula": "Ge", "space_group": "Fd-3m", "defect": "As on a site of Ge next to S on a site of Ge", "symbol": "As_Ge–S_Ge(+1)", "charge": 1, "series": ["Core-level shifts of S in germanium", "Core-level shifts of As in germanium", "Core-level shifts of the host's atoms around a guest on a site of Ge next to S on a site of Ge in germanium"], "method": "Every value is calculated by DFT, and not measured, in the plane-wave PAW program VASP 6.6.1. The cell has 216 sites, on the measured lattice (at 298 K, doi:10.1107/S0021889875010965), with one mean-value k-point, a cutoff of 410 eV, a finer grid for the density than usual and the PAW files As_GW, Ge_GW and S_GW. The Ge that gets a hole has Ge_d_GW instead, whose d shell is in the valence, both with the hole and without, but not in the relaxation or the table of atoms. The start is the lowest state of this charge in an earlier search of many sites, shapes and spins, in r²SCAN and HSE06. Its relaxation is in the meta-GGA r²SCAN, as a closed shell. That state's bonds, charges and core levels are used to choose at most three atoms, within 5.5 Å of the defect. On that structure, r²SCAN, the screened hybrid HSE06 and the GGA PBEsol give each one's binding energy as the difference of two total energies (ΔSCF), without and with a whole core hole. Its electron leaves the cell, the valence electrons relax, and the atoms and the other core electrons are held. The hole has no spin, and there is no spin–orbit coupling. Such an energy holds a constant of the PAW file, so only its shift is given, from a reference in the same supercell. Our own code aligns each cell with the perfect one by its far atoms' core levels, and takes out the potential of a charged defect's images, as Kumagai and Oba's point charges (Phys. Rev. B 89, 195205) in the crystal's calculated static permittivity. Bader charges are from critic2, with the smooth valence density summed in the whole density's basins, so they can differ from all-electron ones. The warm-ups start from neutral atoms' density, which in a charged cell draws a harmless warning from VASP's mixer (BRMIX).", "definitions": "A positive shift is to a higher binding energy. It's that between two peaks of one sample, with one Fermi level, in the limit of few defects. A defect that moves the Fermi level also moves all the peaks together, which isn't counted. A charged defect's own potential is counted, with no screening by free carriers or by a nearby defect of the other sign. The initial-state part is from the Kohn–Sham core level in the ground state, and the screening part is the rest, which is negative where the electrons screen the hole better than at the reference. The final state is the one that an SCF with a closed shell reached, and there are no satellites, widths or intensities. Few atoms lie beside a dilute defect, so a shift doesn't show that its peak could be seen. A small v is a vacancy.", "lab_check": "This method missed its lab check, whose mark was a mean miss of 25%. On 36 shifts of a host's atom with one or two known bonds changed, r²SCAN's mean miss was 0.63 eV, or 56% of the measured shifts' mean size (59% in HSE06 and 52% in PBEsol). Of the 34 that were measured at 0.3 eV or more, it gave 33 the right sign and 1 almost no shift, but it gave the smaller shift of Si–H in silicon the wrong sign. All are lines of O, C, Si, Ge or As, so no metal's line was checked, and none was measured at a lone defect in a bulk crystal. They are of the same bond at a surface, at an interface or in a film, where its strain, screening and charge differ. Our shift was too large in 13 of the 14 where our defect was charged (mostly O–H), and too small in 15 of the 22 where it was neutral. On 6 shifts between two forms of a guest, mostly in heavily doped or implanted samples, r²SCAN's mean miss was 2.55 eV (89%), with every sign right. Most of that miss is from two shifts in SiO₂ between forms of opposite charge, which it made about 2.5 times too large.", "known_error": "In our tests in r²SCAN, a cell about twice as large moved 35 shifts at 16 charged defects by a mean 0.02 eV (1.5% of their mean size) and at most 0.08, and 12 shifts at 6 neutral ones by a mean 0.04 eV (6%) and at most 0.15, at a deep defect in silicon. A cutoff of 600 eV with harder PAW files for the light elements moved 20 shifts by a mean 0.01 eV (0.7%). Like atoms' core levels in the perfect cells differ by up to 0.04 eV, and mostly by under 0.01, so a shift of under 0.1 eV means little. Searching 61 defects again, with three times the random moves, found a lower state at 7 of their 183 stable charges (4%).", "notes": ["With one k-point, atoms that should be alike beside a deep defect in silicon can differ in their places and shifts, and the most shifted of them is the one given. This host's narrow gap probably gives it the same error.", "In our tests on a few gas molecules, the frozen core of this PAW file for S made S 2p shifts about 6% larger than all-electron ΔSCF's in PySCF.", "This PAW file for As freezes the shallow 3d shell that holds the hole, which can put its shifts off, above all beside O or F. "], "lines": [{"line": "S 2p", "atom": "S1", "which": "the defect's own S", "neighbours_in_r²SCAN": "3 Ge at 2.37 to 2.38 Å", "Bader_charge_in_r²SCAN_e": -0.81, "against": "the line of S_Ge(0) in the same crystal", "note": "With the hole the lowest empty level lies only 0.17 eV in PBEsol above the highest filled one, at this k-point, and the far atoms feel only part of the charge that they do of a hole in the perfect crystal (62% in PBEsol). So some charge may have fallen towards that hole, or another final state may lie close by, and this shift is less sure. With the hole in the reference the lowest empty level lies only 0.03 eV in PBEsol above the highest filled one, at this k-point. So some charge may have fallen towards that hole, or another final state may lie close by, and this shift is less sure.", "shift_eV": {"r²SCAN": 0.17, "HSE06": 0.19, "PBEsol": 0.12}, "agreement_between_methods": "The three methods agree on the sign. They span 0.07 eV, or 44% of their mean size.", "parts_in_r²SCAN_eV": {"initial_state": 0.04, "screening": 0.13}, "alignment_and_images_included_in_r²SCAN_eV": 0.15, "reference_sites_in_r²SCAN": [{"neighbours": "3 Ge at 2.38 Å", "Bader_charge_e": -0.79}]}, {"line": "As 3d", "atom": "As2", "which": "the defect's own As", "neighbours_in_r²SCAN": "3 Ge at 2.45 Å", "Bader_charge_in_r²SCAN_e": -0.33, "against": "the line of As_Ge(+1) in the same crystal", "note": "With the hole in the reference the lowest empty level lies only 0.17 eV in PBEsol above the highest filled one, at this k-point. So some charge may have fallen towards that hole, or another final state may lie close by, and this shift is less sure.", "shift_eV": {"r²SCAN": -0.92, "HSE06": -0.94, "PBEsol": -0.82}, "agreement_between_methods": "The three methods agree on the sign. They span 0.12 eV, or 13% of their mean size.", "parts_in_r²SCAN_eV": {"initial_state": -1.02, "screening": 0.1}, "alignment_and_images_included_in_r²SCAN_eV": 0.0, "reference_sites_in_r²SCAN": [{"neighbours": "4 Ge at 2.49 to 2.50 Å", "Bader_charge_e": -0.42}]}, {"line": "Ge 2p", "atom": "Ge3", "which": "the Ge whose bonds the defect changes most, or one of several such, which is on or near a site of its own, 2.4 Å from the nearest part of the defect", "neighbours_in_r²SCAN": "1 S at 2.37 Å and 3 Ge at 2.43 to 2.47 Å", "Bader_charge_in_r²SCAN_e": 0.27, "against": "the line of Ge in the perfect crystal", "note": "With the hole the lowest empty level lies only 0.20 eV in r²SCAN and 0.11 eV in PBEsol above the highest filled one, at this k-point, and the far atoms feel only part of the charge that they do of a hole in the perfect crystal (63% in PBEsol). So some charge may have fallen towards that hole, or another final state may lie close by, and this shift is less sure.", "shift_eV": {"r²SCAN": 0.75, "HSE06": 0.82, "PBEsol": 0.62}, "agreement_between_methods": "The three methods agree on the sign. They span 0.20 eV, or 27% of their mean size.", "parts_in_r²SCAN_eV": {"initial_state": 0.71, "screening": 0.04}, "alignment_and_images_included_in_r²SCAN_eV": 0.15, "reference_sites_in_r²SCAN": [{"neighbours": "4 Ge at 2.45 Å", "Bader_charge_e": 0.0}]}], "structure_in_r²SCAN": {"shape": "One S lies 0.80 Å from a 4-fold site of Ge, with 3 Ge at 2.37 to 2.38 Å. One As lies on a 4-fold site of Ge, with 3 Ge at 2.45 Å. Those two atoms are 3.20 Å apart.", "largest_force_eV_per_Å": 0.03, "triplet_above_the_closed_shell_at_this_structure_and_k_point_eV": 0.65, "references": {"As_Ge(+1)": "One As lies on a 4-fold site of Ge, with 4 Ge at 2.49 to 2.50 Å.", "S_Ge(0)": "One S lies between the sites, with 3 Ge at 2.38 Å. A 4-fold site of Ge is empty, 1.08 Å from the S."}, "primitive_cell_Å": ["0.0000 2.8289 -2.8289", "-2.8285 -2.8288 0.0000", "0.0000 2.8289 2.8289"], "supercell_matrix": [[3, 6, 3], [3, 0, 3], [3, 0, -3]], "nearest_image_Å": 17}, "run_times": ["r²SCAN relaxation in VASP, with core levels and a triplet's single point, 3 runs (216 atoms): 1,334 to 1,568 s each on 16 vCPUs (AMD EPYC).", "r²SCAN relaxation of the perfect cell in VASP, with core levels (216 atoms): 403 s on 16 vCPUs (AMD EPYC).", "r²SCAN single point in VASP, and its Bader charges in critic2, 4 runs (216 atoms): 732 to 1,084 s each on 16 vCPUs (AMD EPYC, Intel Xeon).", "r²SCAN single points without a core hole and with each, in VASP, from a semilocal warm-up, 5 runs (216 atoms): 935 to 2,126 s each on 16 vCPUs (AMD EPYC).", "HSE06 single point without a core hole, in VASP, from a semilocal warm-up, 6 runs (216 atoms): 1,335 to 3,009 s each on 16 vCPUs (AMD EPYC, Intel Xeon).", "HSE06 single point with a core hole, in VASP, from a semilocal warm-up, 6 runs (216 atoms): 1,590 to 2,720 s each on 16 vCPUs (AMD EPYC, Intel Xeon).", "PBEsol single points without a core hole and with each, in VASP, from a semilocal warm-up, 5 runs (216 atoms): 379 to 762 s each on 16 vCPUs (AMD EPYC).", "PBEsol single point without a core hole, in VASP, from a semilocal warm-up (216 atoms): 180 s on 16 vCPUs (AMD EPYC)."]}